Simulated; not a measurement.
{"formula": "Ta4NbMn", "space_group": "P4/mmm", "property": "optical response and colour of a metal", "method": {"name": "r²SCAN", "program": "dft", "known_error": "In our tests on 21 metals, its reflectance near 633 nm missed the measured one by 4 percentage points in the median, but by 19 to 28 in copper, TiN and AuAl₂, and in an earlier test by 38 in VN."}, "notes": ["The spectrum is that of independent particles, without local fields or spin–orbit coupling. The free electrons' damping isn't calculated, but taken as 0.1 eV. The transitions between bands are smeared by 0.1 eV, and their lifetimes, which would smooth peaks and dips, are left out.", "A reflectance is a flat surface's at normal incidence, and the colour is that of its mirror reflection in daylight. They and ε are means over polarisations. The film is free-standing and has that mean ε, and the sunlight is AM1.5G. The sphere is far smaller than the wavelength, and a value for a range is a mean over photon energy.", "The lowest plasmon is taken as the first energy at which ε₁ rises through zero with an ε₂ under 2, or under 5 if that zero is sharp. The strongest peak of energy loss can lie far higher. Over 8 eV ε₁ often grazes zero, so the plasmon can be many eV wide, and another zero could have counted. Its energy hasn't been tested against measurement."], "structure": {"cell": {"a": 3.18, "c": 9.93}, "sites": [["Ta", "2g", 0, 0, 0.3505], ["Ta", "2h", 0.5, 0.5, 0.1709], ["Nb", "1a", 0, 0, 0], ["Mn", "1d", 0.5, 0.5, 0.5]], "relaxed_in": "r²SCAN", "starting_structure": "a calculated one from the Alexandria database"}, "values": {"unscreened_plasma_energy_of_free_electrons_eV": 6.33, "least_unscreened_plasma_energy_over_polarisations_eV": 3.98, "polarisation_of_plasmon_and_onset": "across c", "lowest_plasmon_eV": 21.74, "interband_onset_eV": null, "reflectance_percent": {"450 nm": 55, "550 nm": 57, "633 nm": 58, "650 nm": 58}, "permittivity_at_633_nm": {"ε1": -1.4, "ε2": 24}, "interband_ε2": {"0.5 eV": 81, "0.75 eV": 55, "1 eV": 27, "1.25 eV": 25, "1.5 eV": 26, "2 eV": 24, "3 eV": 19, "5 eV": 15}, "plasmonic_quality_−ε1/ε2_at_633_nm": 0.06, "colour_CIELAB": {"L*": 80, "a*": 1, "b*": 2, "C*": 2}, "sunlight_absorbed_by_an_opaque_piece_percent": 36, "daylight_through_a_10_nm_film_percent": 19, "width_of_hyperbolic_range_eV": 0.0, "absorption_of_a_small_sphere_in_water_um2_per_um3": {"400 to 700 nm": 12, "700 to 1350 nm": 4.7}, "mean_interband_ε2_from_800_to_2500_nm": 39}, "ground_state": {"method": "r²SCAN", "program": "dft", "energy_above_hull_meV_per_atom": 46, "magnetic_order": "none"}, "notes_on_the_results": {"notes": ["The free electrons' plasma energy is 6.33 eV (7.2 across c and 4.0 along c). The plasmon is given for light polarised across c, where the crystal conducts best. That polarisation's ε₁ first rises through zero at 4.28 eV, but with an ε₂ of 12 that is too damped to count as a plasmon. The lowest zero that is sharp, or has little loss, is the plasmon at 21.74 eV.", "For light polarised across c, the ε₂ of the transitions between bands is already over 1 at 0.3 eV, the lowest energy that is looked at, so no onset is given. A clear window, in which it stays under 1 just above the plasmon, is looked for only where the plasmon lies under 5 eV.", "The absorption of a small sphere of it in water has no strong, clear peak between 0.5 and 5 eV, but rises to 36 μm² per μm³ by 5 eV. The sphere's plasmon needs ε₁ near −3.5 and a small ε₂.", "From 2.28 eV to 3.40 eV, ε₁ is negative for one polarisation and positive for another, and that is the widest of several such stretches. But to count as hyperbolic it has to be larger in size than ε₂ in both, and no such range is 0.05 eV wide. Within that stretch it comes nearest at 2.76 eV, where ε is −3.5 + 19i across c and 3.6 + 20i along c."]}, "run_times": {"this_property": ["r²SCAN single point with independent-particle optics (6 atoms, 588 k-points, 147-point k-mesh for the optics, 103 bands, k·p interpolation between the k-points): 83 s on 4 vCPUs (AMD EPYC)."]}}